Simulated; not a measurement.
{"formula": "Ba", "space_group": "Im-3m", "property": "sound speeds, the Debye temperature, and rough estimates of the thermal conductivity", "method": {"name": "Christoffel's equation for sound, starting from the crystal as relaxed in rVV10", "program": "VASP 6.6.1", "run_in": "rVV10", "by_quantity": ["Debye temperature, longitudinal speed of sound, transverse speed of sound: rVV10, from the elastic constants"], "in_general": "The elastic constants, from strained cells in the ground state's own method, give the speeds and the Debye temperature. Cahill's model gives the conductivity of a glass, and Slack's formula a rough one for the crystal, with no scattering calculated and the anharmonicity guessed from Poisson's ratio. In our test on 51 measured crystals, with r²SCAN's elastic constants, Slack's was typically off by a factor of 2.6, either way. The ground state's own program gives the stresses. Our own scripts fit the elastic constants to them, and apply the published formulas."}, "values": {"longitudinal_sound_speed_of_a_polycrystal_in_km/s": 2.19, "shear_sound_speed_of_a_polycrystal_in_km/s": 1.27, "Debye_mean_of_the_sound_speeds_in_km/s": 1.34, "highest_sound_speed_in_any_direction_in_km/s": 2.56, "lowest_sound_speed_in_any_direction_in_km/s": 0.79, "acoustic_impedance_of_a_polycrystal_in_MRayl": 8.3, "Debye_temperature_from_the_elastic_constants_in_K": 102, "least_lattice_thermal_conductivity_at_300_K_by_Cahill's_model_in_W/(m_K)": 0.17, "lattice_thermal_conductivity_at_300_K_by_Slack's_formula_in_W/(m_K)": null}, "structure": {"cell": {"a": 4.928}, "sites": [["Ba", "2a", 0, 0, 0]], "relaxed_in": "rVV10", "starting_structure": "a measured one from the Crystallography Open Database"}, "notes_on_the_results": {"notes": ["Sound, from the elastic constants by VASP's rVV10: in a polycrystal 2.19 km/s lengthwise and 1.27 in shear, from a bulk modulus of 10.1 GPa, a shear modulus of 6.1 GPa and a density of 3.81 g/cm³. Its acoustic impedance is 8.3 MRayl.", "The three waves' speeds in km/s are 1.87, 1.71 and 1.71 along a. Over all directions they range from 0.79 to 2.56.", "Debye temperature: 102 K, from a mean speed of 1.34 km/s, which is over the single crystal's directions and weights the slowest waves most.", "Cahill's model gives 0.17 W/(m K) at 300 K for the conductivity that its lattice would have as a glass, which is roughly the least that it could have.", "In rVV10 it is a metal, whose electrons carry and scatter heat, so Slack's estimate is left out."]}, "run_times": {"this_calculation": ["The learned potential PET-OMat, finite-difference Hessian to precondition DFT's relaxation, 2 runs (1 atom): 1 s each on 4 vCPUs (AMD EPYC).", "VASP, rVV10 relaxation in a fixed cell for the elastic constants, 2 runs (1 atom, 19×19×19 k-mesh, 1 step): 52 to 54 s each on 16 vCPUs (AMD EPYC).", "Together these used 28 vCPU-minutes."]}}